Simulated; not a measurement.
{"formula": "ZrPdGa5", "space_group": "P4/mmm", "property": "Bader charges", "method": {"name": "r²SCAN, with Bader's analysis of the density", "program": "our DFT code", "known_error": "In our tests on over 100 crystals, our DFT code's and VASP's mean charges of an element differed by 0.01 e in the median, and by about 0.3 e at most, in perchlorates, where our DFT code's match a calculation with all the electrons."}, "notes": ["Sites are numbered by element in the order of the structure's list, and are given only where an element's atoms differ by 0.05 e or more.", "A Bader charge is not an oxidation state: in a salt it's usually smaller, and in an alloy it also counts how the atoms share the space.", "Our own script averages the atoms' charges, and gives any maximum of the density on a bond between two like atoms of a non-metal or metalloid to those atoms.", "Electrons between the atoms, as in an electride, count as an atom's unless the density has a maximum there."], "values": {"mean_charges_e": {"Zr": 1.35, "Pd": -0.91, "Ga": -0.09}, "charges_of_unlike_sites_e": {"Ga1": -0.37, "Ga2": -0.02}, "mean_basin_volumes_Å3": {"Zr": 14.9, "Pd": 19.0, "Ga": 17.4}}, "structure": {"cell": {"a": 4.286, "c": 6.585}, "sites": [["Zr", "1a", 0, 0, 0], ["Pd", "1b", 0, 0, 0.5], ["Ga", "1c", 0.5, 0.5, 0], ["Ga", "4i", 0, 0.5, 0.289]], "relaxed_in": "r²SCAN", "starting_structure": "a calculated one from the Alexandria database"}, "ground_state": {"method": "r²SCAN", "program": "our DFT code", "energy_above_hull_meV_per_atom": 47, "magnetic_order": "none"}, "run_times": {"this_property": ["Our DFT code, r²SCAN single point with Bader charges (7 atoms, 720 k-points): 20 s on 4 vCPUs (AMD EPYC)."]}}